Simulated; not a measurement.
{"formula": "CdInPSe", "space_group": "R3m", "property": "Bader charges", "method": {"name": "r²SCAN+rVV10, with Bader's analysis of the density", "program": "our DFT code", "known_error": "In our tests on over 100 crystals, our DFT code's and VASP's mean charges of an element differed by 0.01 e in the median, and by about 0.3 e at most, in perchlorates, where our DFT code's match a calculation with all the electrons."}, "notes": ["A Bader charge is not an oxidation state: in a salt it's usually smaller, and in an alloy it also counts how the atoms share the space.", "Our own script averages the atoms' charges, and gives any maximum of the density on a bond between two like atoms of a non-metal or metalloid to those atoms."], "caution": "The crystal's structure or ground state is in some doubt; see the notes after the results.", "values": {"mean_charges_e": {"Cd": 0.74, "In": 1.02, "P": -0.92, "Se": -0.84}, "mean_basin_volumes_Å3": {"Cd": 21.9, "In": 21.8, "P": 30.3, "Se": 33.3}}, "structure": {"cell": {"a": 4.211, "c": 20.956}, "sites": [["Cd", "3a", 0, 0, 0], ["In", "3a", 0, 0, 0.4902], ["P", "3a", 0, 0, 0.1206], ["Se", "3a", 0, 0, 0.6164]], "relaxed_in": "r²SCAN+rVV10", "starting_structure": "a calculated one, made by putting other elements into a structure from the Materials Project or the Crystallography Open Database and relaxing it with the learned potential PET-OMat"}, "ground_state": {"method": "r²SCAN+rVV10", "program": "our DFT code", "energy_above_hull_meV_per_atom": 18, "magnetic_order": "none"}, "notes_on_the_results": {"notes": ["The remaining notes are on the crystal's structure and ground state.", "At its size, the gap in r²SCAN+rVV10 is typically 20 to 40% too narrow, by our tests, and can be under half the real one."]}, "run_times": {"this_property": ["Our DFT code, r²SCAN+rVV10 single point with Bader charges (4 atoms, 392 k-points): 10 s on 4 vCPUs (Intel Xeon)."]}}